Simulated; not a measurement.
{"material": "TiAl(101) on Ta₂O₅(111) (B-type pentoxide structure)", "family": "metal films on ceramics with which they would react", "design": {"metal": "TiAl(101)", "substrate": "Ta2O5(111)"}, "interface": "TiAl(101) on Ta₂O₅(111) (B-type pentoxide structure)", "metal_structure": "L1₀", "model": "A clean film on a clean face, at 0 K. It is strained to a common cell with at least six of its atoms to a layer, and never to a smaller one or a multiple of that, even where the two lattices match, so it usually meets the face at many different sites. The work of adhesion is the work to part them, or twice the metal's surface energy if that is less. The contact angle follows from it by the Young–Dupré equation.", "method": "r²SCAN+rVV10 with PAW at 450 eV, in the DFT code. The learned potential PET-MAD searched for the face's reconstruction and the film's placing, and DFT relaxed the lowest that it found, with the ceramic's lower half held and the film's outer layers rigid. There is no dipole correction. Each material's crystal and surface energy, and an insulator's band edges, were calculated once beforehand, and aren't among this design's timed runs.", "check_against_measurements": {"summary": "This method failed its check. On 45 pairs that would react, changes in the work of adhesion were 1.3 J/m² from those of liquid drops, mostly read at second hand, where 0.45 was allowed and predicting none gives 0.94. Under half of the large changes had the right sign. The drops' works were divided by 0.78, for temperature. A real drop lies on the products of its reaction, while this film lies on the unreacted crystal. The angle was not scored, and the height and any barrier are unchecked.", "properties": {}}, "warnings": ["A barrier below about 1 eV may be no barrier at all, since r²SCAN's Fermi level stops near its own conduction edge, which lies up to 0.8 eV below HSE06's.", "There is no Hubbard U, and no spin unless the metal is a magnet, so electrons that pass to the oxide's cations are poorly described.", "The film is perfectly ordered, and none of its elements is let gather at a face. Its contact angle is only formal."], "work_of_adhesion_J_per_m2": 1.68, "work_to_part_J_per_m2": 1.68, "work_to_part_before_sides_relax_J_per_m2": 3.46, "work_to_part_by_PET_MAD_J_per_m2": 1.41, "given_back_as_sides_relax_J_per_m2": {"film": 0.2, "ceramic": 1.58}, "contact_angle_degrees": 100, "metal_surface_energy_J_per_m2": 2.05, "ceramic_surface_energy_mean_of_both_faces_J_per_m2": 1.17, "first_layer_above_highest_ceramic_atom_angstrom": 1.39, "first_layer_to_nearest_ceramic_atom": {"Al–O": {"least_angstrom": 1.9, "mean_angstrom": 2.71, "film_atoms": 7, "film_atoms_near_the_least": 2, "near_means_within_angstrom": 0.35}, "Al–Ta": {"least_angstrom": 2.75, "mean_angstrom": 3.23, "film_atoms": 7, "film_atoms_near_the_least": 4, "near_means_within_angstrom": 0.35}, "Ti–O": {"least_angstrom": 1.89, "mean_angstrom": 2.09, "film_atoms": 7, "film_atoms_near_the_least": 6, "near_means_within_angstrom": 0.35}, "Ti–Ta": {"least_angstrom": 2.77, "mean_angstrom": 3.06, "film_atoms": 7, "film_atoms_near_the_least": 4, "near_means_within_angstrom": 0.35}}, "in_the_top_angstrom_of_a_cell_of_the_bare_face": "5 O and 2 Ta", "area_angstrom2": 100.1, "film_principal_strains": [0.0606, -0.0256], "angle_as_laid_between_film_shortest_in_plane_bond_and_face_shortest_repeat_degrees": 48.9, "k_mesh": [4, 2, 1], "electron_barrier_with_HSE06_edges_eV": 0.53, "ceramic_HSE06_gap_on_its_mesh_eV": 4.79, "barrier_range_over_the_middle_atoms_eV": 0.62, "barrier_definition": "The bulk's HSE06 conduction edge, lined up on the electrostatic potential at the slab's middle atoms, less the slab's r²SCAN+rVV10 Fermi level. The range is the span of those atoms' line-ups. That span is between single sites of a thin, relaxed slab, and isn't the mean's error. In 173 test designs the innermost atoms alone moved the mean by at most about 0.25 eV.", "bulk_HSE06_and_r2SCAN_edges_seconds_on_16_CPUs": 100, "crystals": ["Ta₂O₅ is indexed in C2/c, with a = 12.782 Å, b = 4.846 Å, c = 5.512 Å, β = 104.2°, as DFT relaxed it. It started from the Crystallography Open Database's entry 1528678, of Nb2O5, which PET-MAD relaxed first.", "TiAl is indexed in P4/mmm, with a = 2.806 Å, c = 4.057 Å, as DFT relaxed it. It started from the Materials Project's entry mp-1953, which PET-MAD relaxed first."], "structure_relaxed_by_PET_MAD": {"cell_angstrom": [[-0.453, 7.325, 0.0], [-13.669, 0.0, 0.0], [0.0, 0.0, 28.96]], "elements": ["O", "O", "O", "O", "O", "O", "Ta", "Ta", "O", "O", "Ta", "Ta", "O", "O", "O", "O", "Ta", "Ta", "O", "O", "Ta", "Ta", "O", "O", "O", "O", "O", "O", "O", "O", "O", "O", "O", "O", "Ta", "Ta", "O", "O", "Ta", "Ta", "O", "O", "O", "O", "Ta", "Ta", "O", "O", "Ta", "Ta", "O", "O", "O", "O", "O", "O", "O", "O", "O", "O", "O", "O", "Ta", "Ta", "O", "O", "Ta", "Ta", "O", "O", "O", "O", "Ta", "Ta", "O", "O", "Ta", "Ta", "O", "O", "O", "O", "O", "O", "Ti", "Ti", "Ti", "Ti", "Ti", "Ti", "Ti", "Al", "Al", "Al", "Al", "Al", "Al", "Al", "Ti", "Ti", "Ti", "Ti", "Ti", "Ti", "Ti", "Al", "Al", "Al", "Al", "Al", "Al", "Al", "Ti", "Ti", "Ti", "Ti", "Ti", "Ti", "Ti", "Al", "Al", "Al", "Al", "Al", "Al", "Al", "Ti", "Ti", "Ti", "Ti", "Ti", "Ti", "Ti", "Al", "Al", "Al", "Al", "Al", "Al", "Al"], "positions_angstrom": [[-4.192, 1.044, 5.5], [-11.027, 1.044, 5.5], [-13.609, 6.979, 5.936], [-6.774, 6.979, 5.936], [-6.248, 2.85, 6.247], [-13.083, 2.85, 6.247], [-4.344, 2.67, 6.421], [-11.179, 2.67, 6.421], [-2.36, 2.781, 6.409], [-9.194, 2.781, 6.409], [-4.764, 6.576, 6.381], [-11.599, 6.576, 6.381], [-4.421, 4.797, 5.952], [-11.256, 4.797, 5.952], [-1.029, 4.953, 7.202], [-7.863, 4.953, 7.202], [-0.874, 3.128, 7.468], [-7.709, 3.128, 7.468], [-2.901, 6.97, 7.013], [-9.735, 6.97, 7.013], [-1.045, 6.835, 7.433], [-7.88, 6.835, 7.433], [-5.647, 6.394, 7.989], [-12.482, 6.394, 7.989], [-4.453, 2.05, 8.139], [-11.288, 2.05, 8.139], [-0.198, 1.28, 8.318], [-7.032, 1.28, 8.318], [-6.246, 3.772, 9.036], [-13.081, 3.772, 9.036], [-1.99, 3.111, 9.109], [-8.824, 3.111, 9.109], [-1.056, 6.126, 9.492], [-7.891, 6.126, 9.492], [-5.827, 5.528, 9.813], [-12.662, 5.528, 9.813], [-3.92, 5.445, 9.83], [-10.754, 5.445, 9.83], [-5.615, 1.891, 9.84], [-12.45, 1.891, 9.84], [-5.28, 0.135, 10.263], [-12.114, 0.135, 10.263], [-2.404, 0.711, 10.404], [-9.238, 0.711, 10.404], [-2.52, 6.267, 10.795], [-9.352, 6.288, 10.796], [-4.209, 2.676, 10.853], [-11.083, 2.742, 10.819], [-2.299, 2.618, 10.831], [-9.183, 2.67, 10.819], [-0.259, 2.089, 11.273], [-7.072, 2.111, 11.234], [-6.053, 5.034, 11.629], [-13.0, 4.977, 11.628], [-1.926, 4.385, 11.726], [-8.648, 4.398, 11.662], [-1.096, 6.845, 12.422], [-7.945, 6.886, 12.354], [-3.741, 6.36, 12.364], [-10.561, 6.218, 12.357], [-2.36, 1.688, 12.901], [-9.192, 1.828, 12.663], [-0.32, 1.289, 13.214], [-7.27, 1.345, 13.122], [-5.464, 1.033, 13.601], [-12.169, 1.243, 13.464], [-0.47, 4.961, 13.158], [-7.252, 5.012, 13.125], [-7.018, 3.263, 13.762], [-0.464, 3.2, 13.892], [-4.123, 3.601, 13.623], [-10.957, 3.531, 13.616], [-3.814, 1.812, 14.129], [-10.39, 1.759, 14.197], [-5.911, 5.552, 14.504], [-12.777, 5.409, 14.44], [-3.894, 5.468, 13.969], [-10.691, 5.35, 13.995], [-1.993, 5.382, 14.459], [-8.787, 5.287, 14.298], [-0.768, 1.001, 15.157], [-8.28, 1.242, 14.795], [-3.823, 7.2, 14.982], [-10.935, 7.209, 14.724], [-24.56, 7.138, 16.626], [-18.711, 6.201, 16.458], [-22.761, 9.252, 16.58], [-26.296, 5.073, 16.461], [-16.748, 8.24, 16.527], [-20.395, 4.102, 16.103], [-14.849, 10.178, 16.172], [-13.819, 7.641, 16.607], [-21.563, 6.624, 16.792], [-25.63, 9.82, 16.701], [-15.536, 5.457, 16.457], [-19.766, 8.859, 16.677], [-23.435, 4.574, 16.701], [-17.496, 3.537, 16.569], [-13.686, 9.394, 18.798], [-21.38, 8.396, 18.89], [-25.036, 4.19, 18.911], [-15.482, 7.297, 18.835], [-19.568, 10.534, 18.825], [-23.221, 6.311, 18.951], [-17.296, 5.278, 18.819], [-26.186, 6.778, 18.872], [-20.208, 5.763, 18.848], [-24.348, 8.916, 18.882], [-14.313, 4.677, 18.778], [-18.418, 7.882, 18.811], [-22.019, 3.708, 18.789], [-16.582, 9.968, 18.77], [-25.971, 8.482, 21.152], [-20.048, 7.436, 21.152], [-24.148, 10.576, 21.152], [-14.125, 6.39, 21.152], [-18.225, 9.529, 21.152], [-21.872, 5.343, 21.152], [-15.949, 4.297, 21.152], [-24.833, 5.866, 21.152], [-18.91, 4.82, 21.152], [-23.01, 7.959, 21.152], [-12.987, 3.773, 21.152], [-17.087, 6.913, 21.152], [-21.186, 10.052, 21.152], [-15.264, 9.006, 21.152], [-24.645, 7.466, 23.46], [-18.722, 6.42, 23.46], [-22.821, 9.56, 23.46], [-26.468, 5.374, 23.46], [-16.898, 8.513, 23.46], [-20.545, 4.327, 23.46], [-15.075, 10.606, 23.46], [-13.937, 7.99, 23.46], [-21.683, 6.943, 23.46], [-25.783, 10.083, 23.46], [-15.76, 5.897, 23.46], [-19.86, 9.036, 23.46], [-23.506, 4.85, 23.46], [-17.584, 3.804, 23.46]]}, "structure_relaxed_by_DFT": {"cell_angstrom": [[-0.453, 7.325, 0.0], [-13.669, 0.0, 0.0], [0.0, 0.0, 28.96]], "elements": ["O", "O", "O", "O", "O", "O", "Ta", "Ta", "O", "O", "Ta", "Ta", "O", "O", "O", "O", "Ta", "Ta", "O", "O", "Ta", "Ta", "O", "O", "O", "O", "O", "O", "O", "O", "O", "O", "O", "O", "Ta", "Ta", "O", "O", "Ta", "Ta", "O", "O", "O", "O", "Ta", "Ta", "O", "O", "Ta", "Ta", "O", "O", "O", "O", "O", "O", "O", "O", "O", "O", "O", "O", "Ta", "Ta", "O", "O", "Ta", "Ta", "O", "O", "O", "O", "Ta", "Ta", "O", "O", "Ta", "Ta", "O", "O", "O", "O", "O", "O", "Ti", "Ti", "Ti", "Ti", "Ti", "Ti", "Ti", "Al", "Al", "Al", "Al", "Al", "Al", "Al", "Ti", "Ti", "Ti", "Ti", "Ti", "Ti", "Ti", "Al", "Al", "Al", "Al", "Al", "Al", "Al", "Ti", "Ti", "Ti", "Ti", "Ti", "Ti", "Ti", "Al", "Al", "Al", "Al", "Al", "Al", "Al", "Ti", "Ti", "Ti", "Ti", "Ti", "Ti", "Ti", "Al", "Al", "Al", "Al", "Al", "Al", "Al"], "positions_angstrom": [[-4.192, 1.044, 5.5], [-11.027, 1.044, 5.5], [-13.609, 6.979, 5.936], [-6.774, 6.979, 5.936], [-6.248, 2.85, 6.247], [-13.083, 2.85, 6.247], [-4.344, 2.67, 6.421], [-11.179, 2.67, 6.421], [-2.36, 2.781, 6.409], [-9.194, 2.781, 6.409], [-4.764, 6.576, 6.381], [-11.599, 6.576, 6.381], [-4.421, 4.797, 5.952], [-11.256, 4.797, 5.952], [-1.029, 4.953, 7.202], [-7.863, 4.953, 7.202], [-0.874, 3.128, 7.468], [-7.709, 3.128, 7.468], [-2.901, 6.97, 7.013], [-9.735, 6.97, 7.013], [-1.045, 6.835, 7.433], [-7.88, 6.835, 7.433], [-5.647, 6.394, 7.989], [-12.482, 6.394, 7.989], [-4.453, 2.05, 8.139], [-11.288, 2.05, 8.139], [-0.198, 1.28, 8.318], [-7.032, 1.28, 8.318], [-6.246, 3.772, 9.036], [-13.081, 3.772, 9.036], [-1.99, 3.111, 9.109], [-8.824, 3.111, 9.109], [-1.056, 6.126, 9.492], [-7.891, 6.126, 9.492], [-5.827, 5.528, 9.813], [-12.662, 5.528, 9.813], [-3.92, 5.445, 9.83], [-10.754, 5.445, 9.83], [-5.615, 1.891, 9.84], [-12.45, 1.891, 9.84], [-5.28, 0.135, 10.263], [-12.114, 0.135, 10.263], [-2.404, 0.711, 10.404], [-9.238, 0.711, 10.404], [-2.526, 6.268, 10.838], [-9.358, 6.286, 10.823], [-4.206, 2.682, 10.828], [-11.084, 2.746, 10.796], [-2.294, 2.604, 10.85], [-9.185, 2.657, 10.832], [-0.242, 2.1, 11.221], [-7.064, 2.106, 11.184], [-6.075, 5.048, 11.606], [-12.998, 4.994, 11.603], [-1.916, 4.381, 11.703], [-8.666, 4.399, 11.632], [-1.092, 6.842, 12.382], [-7.959, 6.873, 12.326], [-3.734, 6.345, 12.367], [-10.583, 6.276, 12.321], [-2.329, 1.723, 12.871], [-9.169, 1.846, 12.667], [-0.288, 1.28, 13.204], [-7.265, 1.335, 13.126], [-5.464, 0.98, 13.537], [-12.155, 1.254, 13.452], [-0.48, 4.946, 13.164], [-7.293, 5.005, 13.128], [-7.041, 3.25, 13.706], [-0.424, 3.195, 13.852], [-4.141, 3.534, 13.488], [-10.925, 3.538, 13.457], [-3.805, 1.725, 14.128], [-10.37, 1.787, 14.247], [-5.909, 5.518, 14.458], [-12.751, 5.433, 14.39], [-3.921, 5.333, 13.932], [-10.745, 5.321, 13.922], [-2.002, 5.349, 14.426], [-8.824, 5.271, 14.276], [-0.685, 0.937, 15.111], [-8.207, 1.184, 14.804], [-3.824, 7.169, 14.913], [-10.878, 7.225, 14.656], [-24.559, 7.1, 16.545], [-18.636, 6.187, 16.411], [-22.69, 9.251, 16.566], [-26.28, 5.03, 16.426], [-16.695, 8.22, 16.468], [-20.29, 4.098, 16.2], [-14.837, 10.17, 16.211], [-13.75, 7.622, 16.558], [-21.437, 6.651, 16.749], [-25.586, 9.797, 16.673], [-15.485, 5.45, 16.42], [-19.663, 8.834, 16.65], [-23.329, 4.545, 16.578], [-17.4, 3.508, 16.531], [-13.627, 9.39, 18.773], [-21.3, 8.399, 18.854], [-24.942, 4.16, 18.845], [-15.428, 7.289, 18.758], [-19.487, 10.514, 18.801], [-23.132, 6.304, 18.839], [-17.227, 5.259, 18.773], [-26.121, 6.76, 18.821], [-20.137, 5.752, 18.807], [-24.284, 8.887, 18.835], [-14.252, 4.664, 18.75], [-18.341, 7.872, 18.767], [-21.961, 3.69, 18.764], [-16.514, 9.95, 18.738], [-25.891, 8.486, 21.092], [-19.968, 7.44, 21.092], [-24.068, 10.579, 21.092], [-14.045, 6.393, 21.092], [-18.145, 9.533, 21.092], [-21.792, 5.347, 21.092], [-15.868, 4.3, 21.092], [-24.753, 5.87, 21.092], [-18.83, 4.824, 21.092], [-22.93, 7.963, 21.092], [-12.907, 3.777, 21.092], [-17.007, 6.917, 21.092], [-21.106, 10.056, 21.092], [-15.183, 9.01, 21.092], [-24.564, 7.47, 23.4], [-18.641, 6.424, 23.4], [-22.741, 9.563, 23.4], [-26.388, 5.377, 23.4], [-16.818, 8.517, 23.4], [-20.465, 4.331, 23.4], [-14.995, 10.61, 23.4], [-13.857, 7.994, 23.4], [-21.603, 6.947, 23.4], [-25.702, 10.086, 23.4], [-15.68, 5.901, 23.4], [-19.78, 9.04, 23.4], [-23.426, 4.854, 23.4], [-17.503, 3.808, 23.4]]}, "notes_on_the_results": {"warnings": ["By PET-MAD's energies of known phases, these two would react, by 0.39 eV an atom. This is their contact before any new phase has grown."]}, "run_times": ["search of a film's placings with PET-MAD (140 atoms): 213 s on 16 vCPUs (AMD EPYC).", "r²SCAN+rVV10 relaxation of a slab, 5 runs (56 to 140 atoms): 42 to 1,057 s each on 16 vCPUs (AMD EPYC, Intel Xeon).", "r²SCAN+rVV10 levels of a slab (140 atoms): 88 s on 16 vCPUs (Intel Xeon)."]}